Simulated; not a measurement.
{"formula": "Cu2MgSiS4", "space_group": "I-42m", "property": "phonon spectrum", "method": {"name": "harmonic phonons by finite displacements in r²SCAN", "program": "The DFT code for the forces and phonopy 4.13 for the interpolation, with our own scripts for the force constants and sums", "known_error": "In our tests of r²SCAN on insulators without moments, the highest optical frequency at Γ, without any longitudinal shift, was typically 1.3% from the measured one (91 crystals) and the entropy at 298 K 1.2% (62), with nine in ten within about 6 and 4%, but one soft polar mode was 30% too low."}, "notes": ["The force constants are from frozen waves at 4 distinct wavevectors, on a superlattice that is at least 10 Å across.", "The LO–TO splitting is from Born charges and ε∞ found by perturbation theory with r²SCAN.", "The optical frequencies at Γ are without the shift of the longitudinal modes.", "The sums over the modes are given whether or not the crystal survives to each temperature, and leave out anharmonicity and thermal expansion.", "An instability between the calculated wavevectors could be missed, as could a weak one to a uniform strain.", "The Debye temperature is that of a Debye spectrum with the same mean frequency, and can lie far from the usual one, which rests on the sound waves.", "The dispersion's lines are in the reciprocal axes of the conventional cell, and run from Γ up to the wave that doubles the primitive cell. A point with * is interpolated, which is least sure for the lowest branches, and can make a real mode imaginary. At ζ = 0 the longitudinal modes have their shift for that direction.", "Wavevectors q are in the reciprocal axes of the conventional cell.", "The remaining notes are on the crystal's structure and ground state.", "r²SCAN puts Cu's and Ag's filled d levels too high, so such a compound's gap is typically 0.6 to 1.1 eV too narrow, and can close."], "values": {"has_imaginary_modes": false, "highest_frequency_cm-1": 545, "optical_frequencies_at_gamma_cm-1": [87, 90, 90, 116, 116, 152, 181, 226, 226, 282, 283, 283, 294, 313, 333, 333, 362, 386, 488, 488, 503], "highest_longitudinal_frequency_at_gamma_cm-1": 543, "frequencies_at_zone_boundary_cm-1": {"q = (1/2, 1/2, 0)": [60, 72, 78, 85, 89, 105, 106, 110, 166, 201, 211, 230, 250, 274, 304, 307, 320, 334, 334, 341, 394, 499, 507, 517], "q = (1/2, 0, 1/2)": [67, 76, 80, 81, 103, 106, 116, 179, 186, 187, 199, 219, 254, 270, 291, 297, 304, 316, 338, 363, 399, 498, 500, 518], "q = (0, 0, 1)": [71, 71, 75, 93, 93, 113, 113, 118, 139, 192, 227, 227, 277, 279, 279, 283, 317, 334, 334, 358, 385, 496, 496, 545]}, "dispersion_cm-1": {"(ζ, 0, 0)": {"ζ = 0": [0, 0, 0, 87, 90, 91, 116, 116, 152, 181, 226, 230, 282, 283, 288, 294, 313, 333, 352, 362, 386, 488, 503, 518], "ζ = 1/4*": [45, 53, 74, 85, 86, 107, 115, 125, 161, 185, 221, 224, 272, 273, 290, 295, 311, 323, 350, 364, 392, 493, 501, 516], "ζ = 1/2*": [70, 71, 81, 85, 99, 106, 116, 178, 189, 191, 192, 216, 256, 266, 292, 298, 303, 316, 338, 363, 399, 497, 507, 512], "ζ = 3/4*": [69, 76, 76, 94, 100, 106, 115, 146, 156, 193, 223, 225, 267, 269, 288, 289, 311, 326, 329, 361, 394, 497, 503, 530], "ζ = 1": [71, 71, 75, 93, 93, 113, 113, 118, 139, 192, 227, 227, 277, 279, 279, 283, 317, 334, 334, 358, 385, 496, 496, 545]}, "(ζ, ζ, 0)": {"ζ = 0": [0, 0, 0, 87, 90, 91, 116, 116, 152, 181, 226, 230, 282, 283, 288, 294, 313, 333, 352, 362, 386, 488, 503, 518], "ζ = 1/8*": [29, 39, 60, 86, 91, 95, 114, 119, 158, 183, 224, 226, 274, 279, 287, 298, 313, 333, 340, 370, 389, 491, 502, 516], "ζ = 1/4*": [50, 71, 83, 90, 91, 98, 107, 129, 179, 190, 206, 220, 264, 276, 283, 300, 315, 332, 334, 368, 393, 497, 501, 513], "ζ = 3/8*": [62, 75, 82, 84, 93, 105, 106, 119, 169, 197, 214, 220, 255, 276, 290, 305, 318, 331, 334, 356, 394, 501, 504, 514], "ζ = 1/2": [60, 72, 78, 85, 89, 105, 106, 110, 166, 201, 211, 230, 250, 274, 304, 307, 320, 334, 334, 341, 394, 499, 507, 517]}, "(0, 0, ζ)": {"ζ = 0": [0, 0, 0, 87, 90, 90, 116, 116, 152, 186, 226, 226, 282, 283, 283, 294, 313, 333, 333, 371, 386, 488, 488, 543], "ζ = 1/4*": [26, 26, 44, 85, 90, 90, 116, 116, 150, 186, 226, 226, 281, 283, 283, 294, 314, 333, 333, 368, 387, 490, 490, 543], "ζ = 1/2*": [49, 49, 81, 82, 91, 91, 116, 116, 146, 186, 227, 227, 279, 281, 281, 291, 315, 334, 334, 362, 387, 492, 492, 544], "ζ = 3/4*": [65, 65, 77, 92, 92, 109, 114, 114, 141, 189, 227, 227, 278, 280, 280, 286, 316, 334, 334, 359, 386, 495, 495, 545], "ζ = 1": [71, 71, 75, 93, 93, 113, 113, 118, 139, 192, 227, 227, 277, 279, 279, 283, 317, 334, 334, 358, 385, 496, 496, 545]}}, "density_of_states": {"bin_width_cm-1": 40, "percent_of_modes": [0, 11, 18, 4, 8, 8, 8, 13, 10, 6, 0, 0, 11, 1]}, "mean_frequency_cm-1": 246, "mean_frequency_by_element_cm-1": {"Cu": 115, "Mg": 244, "Si": 382, "S": 278}, "debye_temperature_of_the_mean_frequency_K": 472, "widest_gap_cm-1": 89, "branch_groups": [{"branches": 12, "range_cm-1": [0, 230], "kinetic_energy_percent": {"Cu": 47, "S": 33, "Mg": 12}}, {"branches": 8, "range_cm-1": [250, 371], "kinetic_energy_percent": {"S": 76, "Mg": 18}}, {"branches": 1, "range_cm-1": [385, 399], "kinetic_energy_percent": {"S": 88, "Mg": 12}}, {"branches": 3, "range_cm-1": [488, 545], "kinetic_energy_percent": {"Si": 61, "S": 38}}], "zero_point_energy_meV_per_atom": 45.8, "vibrational_free_energy_meV_per_atom": {"50 K": 45, "100 K": 43, "200 K": 28, "298 K": 4, "600 K": -109, "1000 K": -316}, "vibrational_entropy_J_per_K_mol_atoms": {"50 K": 2.7, "100 K": 8.5, "200 K": 19.1, "298 K": 27.2, "600 K": 43.3, "1000 K": 55.8}, "isochoric_heat_capacity_J_per_K_mol_atoms": {"50 K": 5.4, "100 K": 11.6, "200 K": 18.8, "298 K": 21.7, "600 K": 24.0, "1000 K": 24.6}, "isochoric_specific_heat_at_298_K_J_per_g_K": 0.563, "mean_on_site_force_constant_N_per_m": {"Cu": 64, "Mg": 102, "Si": 286, "S": 171}, "rms_displacement_along_one_axis_at_298_K_Å": {"Cu": 0.122, "Mg": 0.113, "Si": 0.083, "S": 0.093}, "rms_displacement_along_one_axis_at_0_K_Å": {"Cu": 0.053, "Mg": 0.061, "Si": 0.047, "S": 0.05}, "rms_displacement_by_axis_at_298_K_Å": {"Cu": {"c": 0.124, "perpendicular to c": 0.121}, "Mg": {"c": 0.127, "perpendicular to c": 0.105}, "Si": {"c": 0.082, "perpendicular to c": 0.084}, "S": {"c": 0.093, "perpendicular to c": 0.093}}}, "structure": {"cell": {"a": 5.391, "c": 10.228}, "sites": [["Cu", "4d", 0, 0.5, 0.25], ["Mg", "2a", 0, 0, 0], ["Si", "2b", 0, 0, 0.5], ["S", "8i", 0.2249, 0.2249, 0.3742]], "relaxed_in": "r²SCAN", "starting_structure": "a calculated one from the Open Quantum Materials Database"}, "ground_state": {"method": "r²SCAN", "program": "dft", "energy_above_hull_meV_per_atom": 3, "magnetic_order": "none"}, "notes_on_the_results": {"notes": ["The zone's boundary is listed only where a wave doubles the cell. The softest mode there has 78% of its kinetic energy on Cu and 22% on S, and moves the atoms mostly perpendicular to c. Cu moves furthest."]}, "run_times": {"this_property": ["r²SCAN single point, 11 runs (8 atoms, 6×6×6 k-mesh): 11 to 30 s each on 4 vCPUs (AMD EPYC), summing to 4.8 min.", "r²SCAN single point, 24 runs (16 atoms, 108 k-points): 13 to 45 s each on 16 vCPUs, summing to 7.8 min.", "r²SCAN DFPT permittivity and Born charges with their ground state (8 atoms, 5×5×5 k-mesh, further k-points of its own for the field's response): 10 s on 16 vCPUs (AMD EPYC).", "phonopy, phonon spectrum and thermal properties from given force constants (8 atoms): 2 s on 4 vCPUs (Intel Xeon).", "phonopy, phonon density of states from given force constants (8 atoms): 2 s on 4 vCPUs (Intel Xeon).", "phonopy, phonon dispersion from given force constants (8 atoms): 1 s on 4 vCPUs (Intel Xeon).", "Together these used 2.5 vCPU-hours."]}}